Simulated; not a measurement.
{"what": "The least recoil energy that knocks H off a surface, as in sputtering and in the ion step of plasma atomic layer etching", "surface": "α-cristobalite SiO₂(101) with 4.9 Si–CH₃ per nm²", "kick": "It's given to the H atom, along the outward normal.", "series": "Other records change the material, its ending, the modifier, its coverage, the kicked atoms or the angle.", "method": "Born–Oppenheimer molecular dynamics in plane-wave PAW DFT, with r²SCAN in VASP, a cutoff of 400 eV and no dipole correction. It has Γ alone, Gaussian smearing of 0.08 eV, whose free energy it follows, and the PAW files C, H, O and Si.", "search": "The kicked atoms are given one common velocity, and the rest start still, at 0 K. Velocity Verlet moves them on VASP's forces, with no thermostat and a time step that keeps each move under about 0.1 Å. As bonds stretch, the electrons are solved again from spin-polarised starts, and a lower state is taken. A trial near the threshold then goes back to about where that state became the lower. The energy that it still gains is added to the outward motion of the kicked atoms and their ligands. A trial ends once the leading atom has turned back, or has come clear, with whatever it carries, by 2.5 Å more than the covalent radii's sum and at least 4 Å, or by 0.8 Å less once it's over the whole slab and pulled by under 0.2 eV/Å. One that does neither in 1.6 ps or 700 steps, or that nears the slab's next image, counts as not leaving. One that is clear counts as leaving if it has energy to spare. That is its kinetic energy along the normal, less the binding that remains and the numerical drift of the total energy, of which a hot molecule, or one with atoms that weren't kicked, is charged only its rise's share. The binding comes from the slab and the fragment calculated apart, each neutral and as it stands. Kicks are tried until one that takes it off and one that doesn't lie within 6%. That assumes that a stronger kick never does less, which can fail where the atom runs into others or can take them with it. Where that seemed likely, a weaker kick was tried too.", "limits": "This is one site and one direction, and counts only the first flight. What leaves is taken to be neutral, and the electrons stay in their lowest state that was found. Their total spin is free to change, which a real flight may be too quick for, and would then cost more. There are no vibrations, which would spread the threshold, and no spin–orbit coupling, which would lower it for a heavy open-shell atom. It isn't the ion energy at which sputtering begins, since an ion passes on only part of its energy, and that has to be turned outwards.", "check_against_measurements": "Three thresholds in r²SCAN were checked against electron-beam damage. A threshold's largest part is the energy to free an atom, which was checked by 24 elements' cohesive energies, without zero-point or spin–orbit terms. In r²SCAN those are a mean of 0.36 eV (6%) off, and the differences between elements 0.51 eV (25%), of which 94% have the right sign. The three thresholds meet the marks that were set beforehand, and those differences miss theirs, of 20%. Neither check has a surface of this sort, so it's unchecked.", "slab": "C₈H₃₂O₅₆Si₃₂, over 163 Å². The slab was cut from the bulk crystal, with two sheets of tetrahedra. Its lowest layers are held at the bulk's places, and their cut bonds are capped with H. Its top was annealed with the learned potential PET-MAD-S 1.6, and r²SCAN+rVV10 then chose among several forms. Its lattice is r²SCAN+rVV10's, from our DFT code. Its free atoms were relaxed in r²SCAN in VASP, to a largest force of 0.03 eV/Å.", "threshold_in_r²SCAN": {"eV": 5.06, "between_eV": [4.927, 5.198], "found": "as the middle of those two kicks, to within 2.7%", "the_H_leaves_just_above_it_as": "H", "ratio_to_the_frozen_removal_energy": 1.05}, "the_kicked_atoms": {"about": "In r²SCAN, before the kick. Bonds are judged by distance, up to 1.25 times the covalent radii's sum, but none is counted between a compound's cations, and only one for an H on a non-metal. Bader's charges scatter by about 0.1 e between like atoms.", "kicked_mass_Da": 1.0, "depth_of_the_H_under_the_highest_atom_Å": 0.0, "bonds_to_the_rest_Å": {"H–C": [1.09]}, "Bader_charges_e": {"the_kicked_H": 0.02, "mean_of_the_atoms_that_hold_it": {"C": -0.81}}, "the_slab's_gap_on_these_k_points_eV": 6.76}, "frozen_removal_energy": {"about": "The energy to take the kicked atoms far away with every atom frozen, theirs and the slab's, as single points on the r²SCAN structure. The slab and the free atoms are each neutral, and each the lowest that a few starting spins led to. The other methods start from r²SCAN's electronic states, and only rVV10 has long-range dispersion. Nothing relaxes, so it's more than a desorption energy.", "eV": {"r²SCAN": 4.83, "r²SCAN+rVV10": 4.85, "PBEsol": 5.1, "RPBE": 4.79, "HSE06": 4.91}, "the_methods": "agree that it costs energy", "spread_eV": 0.31, "spread_%_of_r²SCAN's": 6.5, "moments_in_r²SCAN_μB": {"free H": 1, "the slab that is left": 1.0}}, "trials_in_r²SCAN": [{"kick_eV": 4.927, "outcome": "the H turned back", "after_fs": 19, "steps_calculated": 29, "highest_rise_Å": 1.62, "gained_by_changes_of_spin_state_eV": 0.03, "drift_of_the_total_energy_%_of_the_kick": 0.1}, {"kick_eV": 5.198, "outcome": "H leaves", "after_fs": 40, "steps_calculated": 46, "highest_rise_Å": 2.77, "kinetic_energy_along_the_normal_eV": 0.06, "binding_that_remains_eV": 0.01, "spare_eV": 0.05, "gained_by_changes_of_spin_state_eV": 0.01, "drift_of_the_total_energy_%_of_the_kick": 0.1}, {"kick_eV": 5.484, "outcome": "H leaves", "after_fs": 27, "steps_calculated": 44, "highest_rise_Å": 3.15, "kinetic_energy_along_the_normal_eV": 0.27, "binding_that_remains_eV": 0.01, "spare_eV": 0.26, "gained_by_changes_of_spin_state_eV": 0.01, "drift_of_the_total_energy_%_of_the_kick": 0.0}, {"kick_eV": 7.065, "outcome": "H leaves", "after_fs": 11, "steps_calculated": 33, "highest_rise_Å": 2.7, "kinetic_energy_along_the_normal_eV": 1.95, "binding_that_remains_eV": 0.03, "spare_eV": 1.91, "gained_by_changes_of_spin_state_eV": 0.03, "drift_of_the_total_energy_%_of_the_kick": 0.1}], "the_slowest_flight_that_left": {"about": "In r²SCAN, after the kick of 5.198 eV. The rise, the kinetic energy and the pull are along the normal, for the centre of mass of the kicked atoms with any ligands that hung on them, less any that have broken away. Their moment is that within the PAW spheres, which hold only part of it.", "columns": ["fs", "rise_Å", "kinetic_energy_eV", "the_cell's_potential_energy_eV", "pull_back_eV_per_Å", "moment_μB"], "rows": [[1.79, 0.53, 3.74, 1.41, 4.19, 0.0], [4.1, 1.04, 1.63, 3.32, 3.8, 0.0], [7.65, 1.5, 0.48, 4.35, 1.49, 0.3], [16.76, 2.01, 0.06, 4.68, 0.2, 0.37], [32.46, 2.53, 0.06, 4.74, 0.0, 0.38]], "hardest_pull_eV_per_Å": 4.26, "at_a_rise_of_Å": 0.62, "as_H_comes_clear": {"angle_from_the_normal_deg": 57, "kinetic_energy_of_its_sideways_motion_eV": 0.15, "kinetic_energy_of_the_slab_eV": 0.13, "largest_move_of_an_atom_of_the_slab_Å": 1.13}}, "least_energy_of_a_particle_that_could_give_the_kick": {"about": "By the kinematics of one elastic head-on collision, from the r²SCAN threshold. They hold only for one direct hit from behind the atom, as by an electron that has crossed a thin foil, and aren't thresholds for a plasma's ions.", "an_ion_eV": {"He": 7.88, "Ne": 27.9, "Ar": 52.7, "Kr": 108.0, "Xe": 167.0}, "an_electron_keV": 2.32}, "tests_of_the_method": {"The frozen removal energy in r²SCAN on a shifted 2×2 mesh": {"eV": 4.83, "difference_eV": 0.0, "difference_%": 0.0}, "The frozen removal energy in r²SCAN with harder or semicore PAW files at 600 eV": {"eV": 4.86, "difference_eV": 0.03, "difference_%": 0.5}}, "structure": {"about": "In Å, with atoms counted from 0.", "cell": [[12.857, 0.0, 0.0], [-2.052, 12.692, 0.0], [0.0, 0.0, 23.3]], "symbols": ["O", "O", "O", "O", "Si", "Si", "Si", "Si", "O", "O", "O", "O", "Si", "Si", "Si", "Si", "O", "O", "O", "O", "O", "O", "O", "O", "Si", "Si", "Si", "Si", "O", "O", "O", "O", "Si", "Si", "Si", "Si", "O", "O", "O", "O", "O", "O", "O", "O", "O", "O", "O", "O", "O", "O", "O", "O", "Si", "Si", "Si", "Si", "O", "O", "O", "O", "Si", "Si", "Si", "Si", "O", "O", "O", "O", "O", "O", "O", "O", "Si", "Si", "Si", "Si", "O", "O", "O", "O", "Si", "Si", "Si", "Si", "O", "O", "O", "O", "H", "H", "H", "H", "H", "H", "H", "H", "C", "C", "C", "C", "H", "H", "H", "H", "H", "H", "H", "H", "H", "H", "H", "H", "C", "C", "C", "C", "H", "H", "H", "H", "H", "H", "H", "H", "H", "H", "H", "H"], "positions": [[7.535, 10.621, 3.332], [5.86, 1.102, 3.332], [11.262, 7.448, 3.332], [2.133, 4.275, 3.332], [8.264, 12.061, 3.355], [6.589, 2.542, 3.355], [-0.866, 8.888, 3.355], [2.862, 5.715, 3.355], [9.266, 0.518, 3.774], [5.539, 3.691, 3.774], [10.942, 10.037, 3.774], [1.812, 6.864, 3.774], [3.929, 9.813, 3.843], [2.254, 0.294, 3.843], [7.656, 6.64, 3.843], [11.383, 3.467, 3.843], [5.402, 9.162, 3.898], [1.675, 12.335, 3.898], [9.129, 5.989, 3.898], [0.0, 2.816, 3.898], [4.058, 11.358, 4.29], [2.383, 1.84, 4.29], [7.785, 8.186, 4.29], [11.512, 5.013, 4.29], [6.907, 9.536, 4.345], [5.232, 0.017, 4.345], [10.634, 6.363, 4.345], [1.505, 3.19, 4.345], [9.48, 12.096, 4.414], [7.806, 2.577, 4.414], [0.351, 8.923, 4.414], [4.078, 5.75, 4.414], [9.102, 1.72, 4.848], [5.375, 4.893, 4.848], [10.777, 11.239, 4.848], [1.648, 8.066, 4.848], [2.953, 9.018, 4.861], [-0.774, 12.191, 4.861], [6.68, 5.845, 4.861], [10.407, 2.672, 4.861], [6.938, 10.135, 5.85], [5.263, 0.617, 5.85], [10.665, 6.962, 5.85], [1.536, 3.789, 5.85], [8.897, 1.139, 6.337], [5.17, 4.312, 6.337], [10.572, 10.658, 6.337], [1.442, 7.486, 6.337], [5.665, 8.454, 7.405], [1.938, 11.626, 7.403], [9.393, 5.28, 7.404], [0.263, 2.108, 7.405], [6.42, 9.878, 7.359], [4.745, 0.359, 7.359], [10.147, 6.705, 7.359], [1.018, 3.533, 7.359], [5.396, 11.046, 7.797], [3.721, 1.526, 7.799], [9.123, 7.872, 7.798], [-0.006, 4.7, 7.796], [9.538, 1.275, 7.815], [5.811, 4.448, 7.815], [-1.643, 10.794, 7.815], [2.084, 7.622, 7.816], [11.002, 0.598, 7.849], [7.276, 3.771, 7.85], [-0.179, 10.118, 7.849], [3.548, 6.945, 7.85], [2.233, 9.17, 8.261], [-1.495, 12.342, 8.261], [5.959, 5.996, 8.261], [9.687, 2.823, 8.261], [5.034, 7.327, 8.385], [1.308, 10.501, 8.385], [8.762, 4.154, 8.385], [12.489, 0.981, 8.385], [7.638, 9.91, 8.427], [5.963, 0.391, 8.427], [11.364, 6.736, 8.427], [2.236, 3.564, 8.427], [5.222, 12.239, 8.886], [3.547, 2.721, 8.887], [8.949, 9.066, 8.887], [-0.18, 5.893, 8.886], [8.57, 0.522, 8.862], [4.843, 3.695, 8.862], [10.246, 10.041, 8.862], [1.115, 6.869, 8.862], [8.755, 12.333, 2.0], [7.08, 2.814, 2.0], [-0.375, 9.16, 2.0], [3.353, 5.987, 2.0], [3.405, 9.703, 2.474], [1.73, 0.184, 2.474], [7.132, 6.53, 2.474], [10.859, 3.357, 2.474], [4.951, 7.893, 10.137], [1.224, 11.069, 10.136], [8.679, 4.722, 10.136], [12.404, 1.546, 10.138], [4.778, 7.045, 10.807], [1.028, 10.225, 10.804], [8.483, 3.878, 10.805], [12.231, 0.699, 10.807], [5.863, 8.4, 10.458], [2.145, 11.556, 10.462], [9.6, 5.209, 10.463], [0.459, 2.054, 10.459], [4.119, 8.592, 10.26], [0.407, 11.786, 10.252], [7.862, 5.439, 10.253], [11.572, 2.245, 10.26], [5.052, 11.608, 10.608], [3.375, 2.093, 10.61], [8.778, 8.439, 10.61], [-0.349, 5.262, 10.608], [4.254, 10.87, 10.707], [2.566, 1.368, 10.713], [7.97, 7.712, 10.713], [11.71, 4.524, 10.707], [5.987, 11.13, 10.916], [4.304, 1.602, 10.915], [9.708, 7.948, 10.914], [0.587, 4.784, 10.914], [4.85, 12.425, 11.308], [3.187, 2.914, 11.309], [8.59, 9.259, 11.309], [-0.551, 6.078, 11.308]], "held_atoms": [0, 1, 2, 3, 4, 5, 6, 7, 8, 9, 10, 11, 12, 13, 14, 15, 16, 17, 18, 19, 20, 21, 22, 23, 24, 25, 26, 27, 28, 29, 30, 31, 88, 89, 90, 91, 92, 93, 94, 95], "kicked_atoms": [124], "direction_of_the_kick": [0, 0, 1], "moves_of_over_0.2_Å_by_the_end_of_the_trial_at_5.198_eV": {"H 116": [-0.06, 1.03, 0.46], "H 120": [0.06, 0.51, 0.27], "H 124": [0.53, -2.1, 2.77]}}, "run_times": ["r²SCAN relaxation in VASP (128 atoms): 474 s on 32 vCPUs (AMD EPYC).", "single point in VASP (r²SCAN), 9 runs (127 to 128 atoms): 78 to 431 s each on 32 vCPUs (AMD EPYC, Intel Xeon).", "single points of a free atom or molecule in VASP, in several spin states (r²SCAN), 2 runs (1 atoms): 19 to 30 s each on 16 vCPUs (AMD EPYC, Intel Xeon).", "a leg of a r²SCAN trajectory in VASP, 4 runs (128 atoms): 1,293 to 3,104 s each on 32 vCPUs (AMD EPYC, Intel Xeon).", "single points in VASP (r²SCAN, r²SCAN+rVV10, PBEsol, RPBE), 2 runs (127 to 128 atoms): 178 to 586 s each on 32 vCPUs (AMD EPYC, Intel Xeon).", "single points of a free atom or molecule in VASP, in several spin states (r²SCAN, r²SCAN+rVV10, PBEsol, RPBE) (1 atoms): 44 s on 16 vCPUs (Intel Xeon).", "r²SCAN single point in VASP, with Bader's charges by critic2 (128 atoms): 81 s on 32 vCPUs (AMD EPYC).", "single points in VASP (r²SCAN, HSE06), 2 runs (127 to 128 atoms): 596 s each on 32 vCPUs (AMD EPYC, Intel Xeon).", "single points of a free atom or molecule in VASP, in several spin states (r²SCAN, HSE06) (1 atoms): 64 s on 16 vCPUs (AMD EPYC)."]}